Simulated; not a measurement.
{"formula": "Tl2AgCrCl6", "space_group": "C2/m", "property": "altermagnetism and spin splitting", "method": {"name": "r²SCAN+U+rVV10 (U = 1 eV on Cr)", "program": "dft", "known_error": "Its classing of a given order agreed with a second analysis for all 137 antiferromagnets in our tests, so it is as sure as the calculated order and structure."}, "notes": ["These values belong to the calculated collinear order, which may well not be the real one, and another order would have others.", "The values leave out spin–orbit coupling.", "The remaining notes are on the crystal's structure and ground state.", "In our tests on five chlorides and bromides, the gap in r²SCAN with a U was up to 1.5 eV too narrow.", "r²SCAN+U+rVV10 can choose the wrong magnetic order, or give one to a crystal that really has none."], "structure": {"cell": {"a": 12.111, "b": 6.96, "c": 7.17, "beta": 125.73}, "sites": [["Tl", "4i", 0.25, 0, 0.7472], ["Ag", "2a", 0, 0, 0], ["Cr", "2d", 0, 0.5, 0.5], ["Cl", "4i", 0.2642, 0, 0.2083], ["Cl", "8j", 0.0302, 0.2614, 0.2996]], "relaxed_in": "r²SCAN+U+rVV10 (U = 1 eV on Cr)", "starting_structure": "a calculated one from the Open Quantum Materials Database"}, "values": {"is_altermagnet": false, "largest_spin_moment_within_a_sphere_μB": 2.77}, "ground_state": {"method": "r²SCAN+U+rVV10", "program": "dft", "energy_above_hull_meV_per_atom": 4, "magnetic_order": "antiferromagnetic"}, "notes_on_the_results": {"notes": ["In the calculated order, spins are opposed in all of the Cr–Cr pairs at 6.96 Å and in half at 6.98 Å. The real crystal's pattern can be another.", "It isn't an altermagnet, since a translation takes one spin's atoms to the other's, which makes the two spins' bands the same at every k-point. None of the orders that were searched is one."]}}